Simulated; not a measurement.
{"formula": "BaIn3Sn", "space_group": "Cmcm", "property": "orbital make-up of the electronic states", "method": {"name": "r²SCAN, with Löwdin's projections of the states", "program": "our DFT code", "known_error": "In our tests on 61 crystals, our DFT code and VASP agreed within 0.05 eV on a centre and 1 point on a share nine times in ten, but another choice of orbitals often changes a share by 10 to 60% of itself, and typically moves a centre by 0.1 eV, or by 0.3 for an early metal's d and 0.7 for a metal's p."}, "notes": ["Our DFT code projects the states on free atoms' orbitals, made orthogonal by Löwdin's method, and our own script averages over energy, so counts and shares are approximate.", "A shell's centre is the mean energy of the middle 80% of its filled states, over all its element's atoms, and its marks are the means around their 10% and 90% points. Its count includes its share of the bonds, so a formally empty shell has one too.", "Energies are from the Fermi level, and states are counted down to −17 eV. A shell may have gaps between its marks, so its centre is a mean and needn't be a level. Weight in a distant band can pull a mark far out, and the centre too.", "Densities of states are of both spins, and are converged to about 5%, except beside narrow peaks and in dips. Those at the Fermi level are averaged over about 0.1 eV, so beside a steep edge they take in its tail.", "The rest of the states lies in shells that aren't named, such as most elements' outer s, or in no orbital, as between the atoms. Most metals' empty p shells aren't projected on, so their neighbours' counts and shares take in part of that weight.", "The empty d shell of Ba is projected on for the shares, and not for the counts.", "The d shell of Ba is wide enough to take in part of the neighbours' states, so its weight at the Fermi level can be too high.", "These states are calculated without spin–orbit coupling, which would split Ba 5p, In 5p and Sn 5p.", "The remaining notes are on the crystal's structure and ground state.", "r²SCAN puts grey tin, the reference for Sn, about 0.1 eV per atom too far below white tin, the metal (against the real difference in Mehl et al., arXiv:2010.07168). So a metal's formation energy can be about 0.1 eV too high for each Sn atom, as our fit to measured intermetallics also finds, with a wide scatter. That changes its energy above the hull only where elemental Sn is a competing phase."], "values": {"filled_shells": {"Ba 5p": {"electrons_per_atom": 6.0, "centre_eV": -14.7, "lower_mark_eV": -14.8, "upper_mark_eV": -14.6}, "In 5s": {"electrons_per_atom": 1.2, "centre_eV": -5.65, "lower_mark_eV": -8.9, "upper_mark_eV": -1.7}, "In 5p": {"electrons_per_atom": 2.2, "centre_eV": -3.2, "lower_mark_eV": -8.1, "upper_mark_eV": -0.8}, "Sn 5s": {"electrons_per_atom": 1.3, "centre_eV": -7.77, "lower_mark_eV": -9.4, "upper_mark_eV": -3.5}, "Sn 5p": {"electrons_per_atom": 3.0, "centre_eV": -2.99, "lower_mark_eV": -6.4, "upper_mark_eV": -0.9}}, "states_at_the_fermi_level_per_eV_per_atom": 0.27, "mean_states_per_eV_per_atom_in_ranges_from_the_fermi_level": {"−1.5 to 0 eV": 0.36, "−0.3 to 0 eV": 0.24, "0 to 0.3 eV": 0.33, "0 to 1.5 eV": 0.51}, "shares_at_the_fermi_level_percent": {"In 5p": 46, "In 5s": 18, "Ba 5d": 15, "Sn 5p": 12, "Sn 5s": 4, "the rest": 5}, "states_at_the_fermi_level_per_eV_per_atom_of_its_element": {"Ba 5d": 0.2, "In 5s": 0.079, "In 5p": 0.21, "Sn 5s": 0.051, "Sn 5p": 0.16}}, "structure": {"cell": {"a": 7.382, "b": 11.498, "c": 7.342}, "sites": [["Ba", "4c", 0, 0.2418, 0.25], ["In", "4c", 0, 0.6294, 0.25], ["In", "8e", 0.2588, 0, 0], ["Sn", "4c", 0, 0.8774, 0.25]], "relaxed_in": "r²SCAN", "starting_structure": "a calculated one from the Alexandria database"}, "ground_state": {"method": "r²SCAN", "program": "our DFT code", "energy_above_hull_meV_per_atom": 17, "magnetic_order": "none"}, "notes_on_the_results": {"notes": ["Within 1.5 eV of the Fermi level the density of states, per eV and atom and averaged over about 0.1 eV, is highest (0.72) at +0.85 eV. Within 1.5 eV of the Fermi level it is lowest (0.23) at −0.15 eV."]}, "run_times": {"this_property": ["Our DFT code, r²SCAN single point with density of states, 2 runs (10 atoms, 180 k-points, 1,089-point k-mesh for the density of states): 29 to 43 s each on 16 vCPUs.", "Of these, the runs added for the analysis of the shells (methods run: r²SCAN) used 7.7 vCPU-minutes.", "Of these, the runs added for the analysis of the Fermi level (methods run: r²SCAN) used 11 vCPU-minutes.", "A calculation may also rest on runs that weren't added for it."]}}